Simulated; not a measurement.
{"step": "a step that breaks As12–H219, Hf140–Cl218 and Hf198–Cl218 and forms As12–Cl218, Hf140–H219 and Hf198–H219, which the search gave in place of As• + HCl → As–Cl + H", "site": "a dangling bond on As, backed by three Ga", "place": "1.2 Å into the GaAs from interface 2, the lower (110) face of GaAs under HfO₂", "stack": "HfO₂ on GaAs(110)", "model": "The clean cell has 217 atoms and is 11.3 × 12.0 Å in the plane. It repeats 16 Å of GaAs and 11 Å of amorphous HfO₂, with no vacuum. The cell is a periodic stack of 16 Å of GaAs(110), at its own r²SCAN lattice in the plane, and 11 Å of amorphous HfO₂, of about 9.7 g/cm³. The channel's two faces have 10 As–Hf, 10 Ga–O, 2 Ga–H and 2 As–H bonds. The film has just enough oxygen to close every shell. The learned potentials NEP89 and PET-MAD melted the film and cooled it over about 160 ps, with restraints that kept the faces' chosen bonds, the layers and a small dipole, and kept it from crystallising. It was chosen from several such quenches for a clean gap and a weak field in the channel, in r²SCAN. r²SCAN made and undid 12 defects in it, to let it settle, and relaxed its atoms and its period. A real interface has many local structures, and this is only one model. Its faces' As was allowed to bond to the film's metal but not to O, which sets a large dipole. One As atom there is threefold. In HSE06 the film's bands, and probably its defects' levels with them, lie 1.1 eV lower against the channel than on a cation-terminated (001) face, and the barrier for electrons is 1.0 eV in place of 2.1.", "method": "Plane-wave PAW DFT in our DFT code, with waves that fade out about a cutoff of 510 eV and end at 561, the one k-point (¼, ¼, ¼) and 0.01 eV of Gaussian smearing. A model of springs sketched routes for this step, with its possible partners and the sides from which they meet. PET-MAD and another learned potential followed those, and proposed 1 route. The meta-GGA r²SCAN took a single point at each one's top, and relaxed the ends of each, with all atoms free in a fixed lattice. It ran a climbing-image nudged elastic band of five inner images on 1 of them. The screened hybrid HSE06 then relaxed that route's ends and band again. The values in the double range-separated hybrid HISS and the long-range corrected hybrid LC-ωPBE are single points on HSE06's structures. The values in r²SCAN+rVV10 and the GGA RPBE are single points on r²SCAN's structures. The periodic images of each stage's fitted dipole are removed by this study's own model of layered dielectrics. Every functional's start, top and end were solved with a search for lower electronic states. This is one step at one site of one model, and another mechanism can be lower. The energies have no vibrations, tunnelling or temperature.", "known_errors": "Against 10 measured activation energies of H₂'s reaction with dangling bonds and of the H's loss, with zero-point terms, HSE06 was 0.35 eV off on average (16% of their size). That missed our marks, but beat predicting no change between like cases. The others' mean misses were: HISS 0.36 eV (17%), r²SCAN 0.39 eV (18%). At the Si and Ge of a channel, its barriers counted from H₂ in the gas were on average 0.33 eV too low (21%), and its energies to free an H atom 0.48 eV too high (18%). Some of the measured barriers count from H₂ dissolved in the oxide, which could move that first error by 0.1 eV (6%) either way. Those are all in Si, SiGe, SiC or SiO₂, and no other material's, passivant's or step's energy was checked. In 162 cases drawn at random, a wider search from another seed found a top over 0.1 eV lower in r²SCAN for 11, by up to 1.05 eV (65% of its barrier). In 124 cases, VASP's r²SCAN barrier on the same structures differed by 0.01 eV on average (0.9%). A site alone was relaxed once from the clean stack's structure, with no search for lower forms. ", "notes": ["The path was begun for the named step, so a more direct one between these ends can be much lower.", "In HSE06 and r²SCAN the step between the relaxed ends differs from its name, as Cl218–H219 is parted at both ends.", "In HSE06 and r²SCAN the H that is given off ends bonded to Hf140 and Hf198, and not as a free atom.", "In HSE06, HISS, LC-ωPBE, r²SCAN, r²SCAN+rVV10 and RPBE the start has a hole in the stack's own bands, or on atoms further from the site. Its energy then may depend on this thin cell, so no barrier or reaction energy uses it.", "In HSE06, HISS, r²SCAN, r²SCAN+rVV10 and RPBE the end has a hole in the stack's own bands, or on atoms further from the site. Its energy then may depend on this thin cell, so no barrier or reaction energy uses it.", "In LC-ωPBE the end has spin or a change of bonds elsewhere in the stack. Its energy then depends on this thin cell, so no barrier or reaction energy uses it."], "conventions": "The reaction energy is the end's less the start's. Each is this route's own local minimum, with the reactants or the products side by side, and their lowest form can lie well under it. Atoms keep their numbers in the clean stack, but for added ones and the site's own H, which follow those, and z runs across the layers. Each near atom is given in one periodic image, so a bond may cross the cell's edge. An IAO charge is an atom's charge in our DFT code's intrinsic atomic orbitals.", "bonds_in_HSE06": {"broken": ["As12–H219", "Hf140–Cl218", "Hf198–Cl218"], "formed": ["As12–Cl218", "Hf140–H219", "Hf198–H219"]}, "eV over the neutral dangling bond alone and HCl in the gas": {"top": {"HSE06": 2.08, "HISS": 2.18, "LC-ωPBE": 2.44, "r²SCAN": 1.66, "r²SCAN+rVV10": 1.31, "RPBE": 2.53}}, "eV over the neutral passivated site alone and a free H atom": {"top": {"HSE06": -0.18, "HISS": -0.01, "LC-ωPBE": 0.22, "r²SCAN": -0.42, "r²SCAN+rVV10": -0.47, "RPBE": -0.31}}, "reaction_energy_between_the_separated_parts_eV": {"HSE06": 2.26, "HISS": 2.19, "LC-ωPBE": 2.22, "r²SCAN": 2.09, "r²SCAN+rVV10": 1.79, "RPBE": 2.84}, "paths": {"HSE06": {"distance_along_it_angstrom": [0.0, 1.3, 2.71, 3.84, 5.19, 6.51, 7.78], "uncorrected_energy_eV": [0.0, 0.51, 2.32, 2.83, 2.64, 2.69, 2.2], "lengths_angstrom": {"As12–Cl218": [3.31, 3.46, 2.87, 2.25, 2.18, 2.18, 2.19], "As12–H219": [1.5, 1.49, 1.54, 2.05, 2.75, 3.27, 3.88], "Hf140–Cl218": [2.77, 2.98, 3.76, 4.49, 5.39, 5.64, 5.44], "Hf140–H219": [5.17, 4.57, 4.35, 3.86, 3.26, 2.76, 2.21], "Hf198–Cl218": [2.55, 2.57, 2.53, 2.78, 3.24, 3.24, 3.26], "Hf198–H219": [3.19, 3.27, 3.86, 3.85, 3.34, 2.25, 1.96], "Cl218–H219": [2.68, 2.43, 2.37, 2.54, 3.05, 3.13, 3.23]}}, "r²SCAN": {"distance_along_it_angstrom": [0.0, 1.14, 2.44, 3.63, 4.9, 6.45, 7.8], "uncorrected_energy_eV": [0.0, 0.34, 1.76, 2.87, 2.69, 2.78, 2.26], "lengths_angstrom": {"As12–Cl218": [3.32, 3.43, 3.14, 2.32, 2.2, 2.19, 2.2], "As12–H219": [1.5, 1.49, 1.54, 1.87, 2.68, 3.25, 3.87], "Hf140–Cl218": [2.78, 2.95, 3.65, 4.29, 5.12, 5.66, 5.46], "Hf140–H219": [5.19, 4.63, 4.22, 3.91, 3.31, 2.76, 2.22], "Hf198–Cl218": [2.56, 2.6, 2.53, 2.69, 3.08, 3.26, 3.25], "Hf198–H219": [3.2, 3.16, 3.55, 3.87, 3.42, 2.39, 1.96], "Cl218–H219": [2.7, 2.48, 2.37, 2.48, 2.9, 3.19, 3.25]}}}, "hydrogen's_vibrations_in_r²SCAN": {"moving_atoms_with_all_others_held": ["H219"], "harmonic_modes_per_cm": {"start": [543, 677, 2248], "top": [449, 825, 1159], "end": [826, 1012, 1339]}, "note": "The top's unstable mode needs atoms that are held here, so it isn't among these, and the top's zero-point term keeps a mode too many.", "zero_point_energy_to_add_eV": {"barrier": {"H": -0.064, "D": -0.045}, "reverse_barrier": {"H": -0.046, "D": -0.033}, "reaction_energy": {"H": -0.018, "D": -0.013}}}, "electrons_in_HSE06": {"gap of GaAs, eV": 1.25, "start": {"iao_charges": {"Cl218": -0.33, "H219": 0.06, "As12": -0.03}, "hirshfeld_spins": {"As70": 0.03, "As87": 0.03, "As54": 0.03, "As51": 0.03}}, "top": {"iao_charges": {"Cl218": -0.17, "H219": -0.22, "As12": 0.24}, "hirshfeld_spins": {"As12": 0.12, "H219": 0.09, "Hf152": 0.07, "As16": 0.05}, "localised orbitals over the valence edge of GaAs": [{"eV": -0.14, "spin": "down", "filling": 0.0, "largest_shares": {"H219": 0.12, "As12": 0.1, "Ga21": 0.05, "As16": 0.04}}]}, "end": {"iao_charges": {"Cl218": -0.18, "H219": -0.29, "As12": 0.17}, "hirshfeld_spins": {"As87": 0.05, "As70": 0.04, "As79": 0.03, "As86": 0.03}}}, "ends_in_HSE06": {"start": [{"atom": "Cl218", "bonds_angstrom": {"Hf198": 2.554, "Hf140": 2.772}, "bond_angles_degrees": [82.8]}, {"atom": "H219", "bonds_angstrom": {"As12": 1.496}}, {"atom": "As12", "bonds_angstrom": {"H219": 1.496, "Ga21": 2.442, "Ga11": 2.444, "Ga10": 2.493}, "bond_angles_degrees": [98.9, 102.1, 109.2, 110.1, 116.9, 117.1]}], "end": [{"atom": "Cl218", "bonds_angstrom": {"As12": 2.185}}, {"atom": "H219", "bonds_angstrom": {"Hf198": 1.96, "Hf140": 2.21}, "bond_angles_degrees": [103.2]}, {"atom": "As12", "bonds_angstrom": {"Cl218": 2.185, "Ga21": 2.477, "Ga10": 2.488, "Ga11": 2.498}, "bond_angles_degrees": [86.9, 93.4, 109.2, 119.8, 120.2, 122.8]}]}, "near_atoms_in_HSE06_angstrom": {"start": {"H219": [-2.34, 0.12, 0.59], "Hf152": [2.02, -0.03, -0.41], "As12": [-1.39, 0.24, 1.74], "O109": [1.02, -1.84, 0.09], "O108": [1.42, 1.84, 0.22], "Cl218": [-0.96, 1.37, -1.34], "Ga11": [-0.2, -1.89, 1.66], "O176": [1.56, -0.06, -2.31], "Ga10": [-0.02, 2.31, 1.5], "O126": [-0.96, -0.49, -3.4], "O161": [-3.04, -0.99, -0.95], "Hf198": [-2.78, 0.07, -2.57], "Hf140": [0.45, 0.94, -3.69], "O144": [1.42, 2.53, -2.71], "Hf170": [-2.92, -2.93, -1.33], "O138": [-3.45, 1.99, -2.43], "As9": [-1.67, 4.09, 1.05], "Ga21": [-3.01, 0.19, 3.57], "O204": [-1.22, 2.21, -4.19], "O186": [-0.82, 4.52, -2.46], "Hf113": [-2.49, 3.63, -3.09], "O105": [-5.3, 1.69, -0.19], "As16": [-4.4, 2.2, 3.39]}, "top, those over 0.1 Å from the start": {"H219": [0.0, 0.0, 0.0], "Hf152": [1.9, -0.06, -0.38], "As12": [-1.17, 0.31, 1.65], "O109": [1.14, -2.05, 0.14], "O108": [1.4, 1.95, 0.22], "Cl218": [-2.21, 1.24, -0.11], "Ga11": [-0.15, -2.01, 1.59], "Ga10": [0.13, 2.46, 1.58], "O126": [-1.02, -0.39, -3.14], "O161": [-3.22, -1.16, -0.92], "Hf198": [-2.94, -0.02, -2.48], "O144": [1.28, 2.5, -2.68], "Ga21": [-3.04, 0.23, 3.44]}, "end, those over 0.1 Å from the start": {"H219": [-0.92, 1.08, -1.93], "As12": [-1.35, 0.35, 1.86], "O108": [1.27, 1.82, 0.18], "Cl218": [-2.96, 1.08, 0.57], "Ga11": [-0.31, -1.9, 1.57], "Ga10": [0.02, 2.4, 1.55], "O126": [-0.92, -0.58, -3.53], "O161": [-2.69, -1.1, -1.03], "Hf198": [-2.53, 0.13, -2.51], "Hf170": [-2.87, -2.99, -1.39], "O138": [-3.33, 2.0, -2.3], "Ga21": [-3.04, 0.23, 3.67], "O105": [-5.48, 1.77, -0.18]}}, "run_times": ["r²SCAN relaxation in our DFT code (217 atoms): 143 s on 16 vCPUs (AMD EPYC).", "r²SCAN single point with a search for lower states in our DFT code, 6 runs (216 to 218 atoms): 190 to 394 s each on 32 vCPUs (AMD EPYC, Intel Xeon).", "sketches of the reaction's routes from a model of springs: 4 s on 2 vCPUs (AMD EPYC).", "searches for saddles and their ends with a learned potential, and not DFT (218 atoms): 60 s on one shared H100.", "search of the reaction's routes with the learned potential PET-MAD (218 atoms): 864 s on 16 vCPUs (AMD EPYC).", "r²SCAN single point in our DFT code (218 atoms): 131 s on 32 vCPUs (AMD EPYC).", "r²SCAN relaxation of a reaction's end in our DFT code, 3 runs (216 to 218 atoms): 170 to 725 s each on 32 vCPUs (Intel Xeon).", "r²SCAN elastic band in our DFT code (218 atoms): 3,357 s on 32 vCPUs (Intel Xeon).", "r²SCAN relaxation of a reaction's end in our DFT code (217 atoms): 688 s on 16 vCPUs (AMD EPYC 9755).", "HSE06 relaxation in our DFT code (217 atoms): 416 s on 32 vCPUs (AMD EPYC).", "HSE06 single point with a search for lower states in our DFT code, 5 runs (217 to 218 atoms): 73 to 90 s each on one H100.", "HSE06 relaxation of a reaction's end in our DFT code, 2 runs (218 atoms): 696 to 842 s each on 32 vCPUs (AMD EPYC, Intel Xeon).", "HSE06 elastic band in our DFT code (218 atoms): 572 s on one H100.", "HSE06 relaxation of a reaction's end in our DFT code (216 atoms): 27 s on one H200.", "HSE06 single point with a search for lower states in our DFT code (216 atoms): 58 s on one H200.", "HSE06 relaxation of a reaction's end in our DFT code (217 atoms): 37 s on one H100.", "HISS single point with a search for lower states in our DFT code, 4 runs (217 to 218 atoms): 98 to 148 s each on one H100.", "HISS single point with a search for lower states in our DFT code, 2 runs (216 to 217 atoms): 81 to 97 s each on one H200.", "RPBE single point with a search for lower states in our DFT code, 6 runs (216 to 218 atoms): 137 to 641 s each on 32 vCPUs (AMD EPYC, AMD EPYC 9755, Intel Xeon).", "r²SCAN+rVV10 single point with a search for lower states in our DFT code, 6 runs (216 to 218 atoms): 181 to 435 s each on 32 vCPUs (AMD EPYC, Intel Xeon).", "LC-ωPBE single point with a search for lower states in our DFT code, 4 runs (217 to 218 atoms): 190 to 337 s each on one H100.", "LC-ωPBE single point with a search for lower states in our DFT code, 2 runs (216 to 217 atoms): 142 to 154 s each on one H200.", "r²SCAN displacements of hydrogen in our DFT code, 3 runs (218 atoms): 389 to 1,855 s each on 32 vCPUs (AMD EPYC, Intel Xeon)."]}